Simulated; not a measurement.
{"formula": "K2Mg(CO3)2", "space_group": "R-3m", "property": "relaxed structure and ground state", "method": {"name": "B3LYP", "program": "dft", "in_general": "The crystal is relaxed with density functional theory in a plane-wave PAW code, using B3LYP, a hybrid functional that was fitted to molecules, with a fifth of exact exchange, with spin. DFT starts from a learned potential's guess (PET-MAD or PET-OMat) where that lies near the starting structure, and from the starting structure too where the guess goes far. A few collinear magnetic orders are tried wherever a moment survives, and the relaxation keeps the starting symmetry unless such an order lowers it. All this is at 0 K, for perfectly ordered crystals, without zero-point energy, spin–orbit coupling, a Hubbard U or long-range dispersion forces. Here r²SCAN relaxes each crystal first and searches its magnetic orders. B3LYP then relaxes it again on a coarser k-mesh, and its energy is corrected to the usual mesh by the change that r²SCAN shows between the two. In HSE06, where we tested it, that leaves an error of about 2 meV per atom in an insulator, and up to 20 in a metal. Where both functionals give a crystal no moments and a gap of over 0.15 eV, and r²SCAN shows that the coarser mesh displaces its structure, that is corrected in the same way."}, "values": {"volume_Å3_per_atom": 12.54, "density_g_per_cm3": 2.68, "formation_energy_eV_per_atom": -2.038, "band_gap_eV": 6.44, "least_direct_gap_eV": 6.44, "magnetic_order": "none"}, "structure": {"cell": {"a": 5.176, "c": 17.836}, "sites": [["K", "6c", 0, 0, 0.2101], ["Mg", "3a", 0, 0, 0], ["C", "6c", 0, 0, 0.4026], ["O", "18h", 0.1435, 0.8565, 0.596]], "relaxed_in": "B3LYP", "starting_structure": "a calculated one from the Materials Project", "before_relaxation": {"space_group": "R-3m", "cell": {"a": 5.16, "c": 17.102}, "sites": [["K", "6c", 0, 0, 0.2105], ["Mg", "3a", 0, 0, 0], ["C", "6c", 0, 0, 0.4041], ["O", "18h", 0.1446, 0.8554, 0.5947]]}}, "notes_on_the_results": {"notes": ["Relaxed K₂Mg(CO₃)₂: space group R-3m, 11 atoms in the primitive cell, 12.54 Å³ per atom, 2.68 g/cm³", "Neighbours: K has 9 O (6 at 2.76 and 3 at 3.01 Å), 4 C (3 at 3.14 and 1 at 3.43 Å) and 3 K at 3.37 Å [3 more C at 3.90 Å]. Mg has 6 O at 2.12 Å [MgO₆ octahedron]. C has 3 O at 1.29 Å and 4 K (3 at 3.14 and 1 at 3.43 Å). O has 1 C at 1.29 Å, 1 Mg at 2.12 Å and 3 K (2 at 2.76 and 1 at 3.01 Å). The shortest K–Mg distance is 3.71 Å.", "Formation energy: −2.038 eV per atom, from bcc K (space group Im-3m), hcp Mg (space group P6_3/mmc), graphite (space group P6_3/mmc) and O₂ molecules.", "Magnetism: no moments.", "r²SCAN had relaxed the crystal to 11.98 Å³ per atom.", "Band gap (B3LYP): 6.44 eV, direct, at Γ. On this structure r²SCAN's gap is 4.93 eV, and direct."]}, "run_times": {"this_calculation": ["r²SCAN single point, 4 runs (11 atoms): from 4 s (25 k-points) to 8 s (320 k-points) on 4 vCPUs (AMD EPYC), summing to 27 s.", "r²SCAN relaxation (11 atoms, 108 k-points, 6 steps): 8 s on 4 vCPUs (AMD EPYC).", "B3LYP relaxation (11 atoms, 25 k-points, 7 steps): 17 s on 16 vCPUs (Intel Xeon).", "r²SCAN single point with band energies, 2 runs (11 atoms, 108 k-points): 6 s (bands at 60 k-points) and 7 s (bands at 13 k-points) on 4 vCPUs (AMD EPYC).", "B3LYP single point with band energies (11 atoms, 50 k-points, bands at 1 k-point): 14 s on 16 vCPUs (AMD EPYC).", "Together these used 11 vCPU-minutes."]}}